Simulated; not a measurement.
{"formula": "Ni8Ir", "space_group": "I4/mmm", "property": "shifts of the vibrations at Γ with pressure", "method": {"name": "harmonic modes at Γ, from force constants by displacements in r²SCAN, in cells with 2% less and more volume, with the shape and atoms relaxed, in the same magnetic order", "program": "The DFT code, with our own scripts for the modes and their slopes", "known_error": "In our only test on a metal, Sb, the slope was nearly twice the measured one, while in 14 insulators without moments, half of 62 measured slopes, all under 10 cm⁻¹ per GPa, were met within 0.4."}, "notes": ["Those differ slightly, which adds to the error of any difference between the runs, and can by itself fail a check.", "A Grüneisen parameter is −d ln ν/d ln V, and a slope is that times the frequency over the bulk modulus, both at zero pressure and 0 K.", "In our tests, two codes' Grüneisen parameters differed by up to 0.15 for lines above 170 cm⁻¹, and mostly by up to 0.4 for those from 90 to 150, and none under 90 was compared. For a line near 90 cm⁻¹ that pressure softens fast, they were −5.9 and −4.4.", "In our tests on 20 non-magnetic metals in r²SCAN, 1.5 times the k-points along each axis changed the highest line's Grüneisen parameter by 3% or less in 18, and by 10 and 14% in the other two.", "The k-points can move a metal's low modes far: in our tests a denser mesh raised one by half in one metal, and made a large imaginary one real in another.", "The values leave out spin–orbit coupling.", "The remaining notes are on the crystal's structure and ground state.", "The magnetic orders were compared without spin–orbit coupling, which is strong on Ir, and can change which is lowest.", "r²SCAN can give a metal moments that are too large, or that the real one lacks, and can choose the wrong order."], "caution": "Some of these results are doubtful; see the notes after them.", "values": {"highest_mode_slope_cm-1_per_GPa": 2.6, "highest_mode_gruneisen_parameter": 2.13, "least_gruneisen_parameter_of_modes_from_50_cm-1": 1.4, "modes": [{"frequency_cm-1": 142, "symmetry": "Eu", "allowed_in": "infrared", "gruneisen_parameter": 1.8, "slope_cm-1_per_GPa": 1.1, "kinetic_energy_and_motion": "Ir 54%, Ni 46%"}, {"frequency_cm-1": 146, "symmetry": "A2u", "allowed_in": "infrared", "gruneisen_parameter": 1.8, "slope_cm-1_per_GPa": 1.1, "kinetic_energy_and_motion": "Ir 61%, Ni 39%"}, {"frequency_cm-1": 167, "symmetry": "A2g", "allowed_in": "neither Raman nor infrared", "gruneisen_parameter": 1.4, "slope_cm-1_per_GPa": 1.0, "kinetic_energy_and_motion": "Ni 100%"}, {"frequency_cm-1": 182, "symmetry": "A2g", "allowed_in": "neither Raman nor infrared", "gruneisen_parameter": 2.09, "slope_cm-1_per_GPa": 1.7, "kinetic_energy_and_motion": "Ni 100%"}, {"frequency_cm-1": 185, "symmetry": "B1u", "allowed_in": "neither Raman nor infrared", "gruneisen_parameter": 2.05, "slope_cm-1_per_GPa": 1.6, "kinetic_energy_and_motion": "Ni 100%"}, {"frequency_cm-1": 187, "symmetry": "Eg", "allowed_in": "Raman", "gruneisen_parameter": 1.99, "slope_cm-1_per_GPa": 1.6, "kinetic_energy_and_motion": "Ni 100%"}, {"frequency_cm-1": 192, "symmetry": "Eu", "allowed_in": "infrared", "gruneisen_parameter": 1.9, "slope_cm-1_per_GPa": 1.6, "kinetic_energy_and_motion": "Ni 100%"}, {"frequency_cm-1": 196, "symmetry": "B2g", "allowed_in": "Raman", "gruneisen_parameter": 1.82, "slope_cm-1_per_GPa": 1.6, "kinetic_energy_and_motion": "Ni 100%"}, {"frequency_cm-1": 199, "symmetry": "B1g", "allowed_in": "Raman", "gruneisen_parameter": 1.77, "slope_cm-1_per_GPa": 1.5, "kinetic_energy_and_motion": "Ni 100%"}, {"frequency_cm-1": 206, "symmetry": "A2u", "allowed_in": "infrared", "gruneisen_parameter": 2.83, "slope_cm-1_per_GPa": 2.5, "kinetic_energy_and_motion": "Ni 90%"}, {"frequency_cm-1": 223, "symmetry": "B2u", "allowed_in": "neither Raman nor infrared", "gruneisen_parameter": 2.89, "slope_cm-1_per_GPa": 2.8, "kinetic_energy_and_motion": "Ni 100%"}, {"frequency_cm-1": 236, "symmetry": "Eu", "allowed_in": "infrared", "gruneisen_parameter": 2.58, "slope_cm-1_per_GPa": 2.6, "kinetic_energy_and_motion": "Ni 98%"}, {"frequency_cm-1": 247, "symmetry": "B1g", "allowed_in": "Raman", "gruneisen_parameter": 2.23, "slope_cm-1_per_GPa": 2.4, "kinetic_energy_and_motion": "Ni 100%"}, {"frequency_cm-1": 252, "symmetry": "Eu", "allowed_in": "infrared", "gruneisen_parameter": 1.98, "slope_cm-1_per_GPa": 2.2, "kinetic_energy_and_motion": "Ni 85%, Ir 15%"}, {"frequency_cm-1": 252, "symmetry": "Eg", "allowed_in": "Raman", "gruneisen_parameter": 2.35, "slope_cm-1_per_GPa": 2.6, "kinetic_energy_and_motion": "Ni 100%"}, {"frequency_cm-1": 261, "symmetry": "A1g", "allowed_in": "Raman", "gruneisen_parameter": 2.2, "slope_cm-1_per_GPa": 2.5, "kinetic_energy_and_motion": "Ni 100%"}, {"frequency_cm-1": 263, "symmetry": "B2g", "allowed_in": "Raman", "gruneisen_parameter": 2.31, "slope_cm-1_per_GPa": 2.6, "kinetic_energy_and_motion": "Ni 100%"}, {"frequency_cm-1": 286, "symmetry": "A1g", "allowed_in": "Raman", "gruneisen_parameter": 2.13, "slope_cm-1_per_GPa": 2.6, "kinetic_energy_and_motion": "Ni 100%"}], "bulk_modulus_GPa": 230, "percent_change_of_axes_for_1_percent_of_volume": {"a": 0.34, "c": 0.33}}, "structure": {"cell": {"a": 7.481, "c": 3.551}, "sites": [["Ni", "8h", 0.3318, 0.3318, 0], ["Ni", "8i", 0.3359, 0, 0], ["Ir", "2a", 0, 0, 0]], "relaxed_in": "r²SCAN", "starting_structure": "a calculated one from the Alexandria database"}, "ground_state": {"method": "r²SCAN", "program": "dft", "energy_above_hull_meV_per_atom": 10, "magnetic_order": "ferromagnetic"}, "notes_on_the_results": {"notes": ["If it's really a metal, free electrons largely hide the infrared lines.", "A separate calculation of its harmonic spectrum, by frozen waves, found no imaginary mode at its own wavevectors."]}, "run_times": {"this_property": ["r²SCAN relaxation in a fixed cell, 4 runs (9 atoms, 1,029 k-points, spin-polarised): from 24 s (1 step) to 32 s (3 steps) on 16 vCPUs (AMD EPYC), summing to 1.9 min.", "r²SCAN relaxation in a fixed cell (9 atoms, 1,029 k-points, spin-polarised, 1 step): 50 s on 16 vCPUs (AMD EPYC).", "r²SCAN finite-difference Γ-point phonons with their ground state, 3 runs (9 atoms, 1,029 k-points, spin-polarised): 7.8 to 11 min each on 16 vCPUs, summing to 29 min.", "Together these used 8.5 vCPU-hours."]}}